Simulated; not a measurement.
{"property": "capture of carriers at a defect's level", "host": "wurtzite ZnO", "formula": "ZnO", "space_group": "P6_3mc", "defect": "C on a site of O", "symbol": "C_O", "level": "(0/-1)", "series": ["Capture at the levels of C_O in wurtzite ZnO", "Capture at the (0/-1) level of C_O in wurtzite ZnO, alone and with a neighbouring defect", "Capture at the (0/-1) level of defects on a site of O in wurtzite ZnO", "Capture at the (0/-1) level of C on an anion's site, in several hosts"], "method": "Every value is calculated by DFT, and not measured, in our plane-wave PAW DFT code. Each is under its method's name: the screened hybrid HSE06; DD-r²SCAN, which is r²SCAN with a share of 1/ε∞ = 0.229 of unscreened exact exchange; the middle-range hybrid HISS; or plain r²SCAN, whose gap is too narrow. The cell has 140 sites, on r²SCAN's lattice, with one mean-value k-point and smooth cutoffs centred on 510 eV (HSE06 and HISS) and 540 eV (DD-r²SCAN and r²SCAN). Each charge's start came from a search of many sites, shapes and spins in r²SCAN and HSE06. HSE06 relaxed those starts. To find two states that a downhill path joins, one charge's structure is then given the other charge and relaxed. Each method relaxed both states at those spins, and followed each along the line through the minima, with closed shells kept unpolarised. Lower electronic states were searched for at both minima's structures, and not at the other points. The points take a looser SCF tolerance than the default, which moved a test's energy by under 0.2 meV. Where the carrier leaves its orbital on the defect, the difference of the two curves is extended as a straight line. Levels have Kumagai and Oba's correction (Phys. Rev. B 89, 195205), and count from that method's own band edges. The ions beyond the cell are added, as a second vibration that a point charge displaces, to the relaxation energies, Huang–Rhys factors, light, barriers and cross-sections. Cross-sections follow Alkauskas, Yan and Van de Walle (Phys. Rev. B 90, 075202), on each method's anharmonic curves. All take HSE06's electron–phonon coupling with the bands within 26 meV of the edge, uncorrected for the cell's charge, and a point charge's Sommerfeld factor at HSE06's harmonic mean mass. That analysis is by our own code. There is no spin–orbit coupling, dispersion term, vibrational entropy or narrowing of the gap by vibrations.", "lab_check": {"result": "This kind missed most of the marks that were set before it was compared with measurements. Only its levels passed. The figures are HSE06's, mostly for Si, Ge and GaN, and no gate oxide or silicon nitride was checked.", "levels": "Passed in HSE06 and DD-r²SCAN, and missed in the other two. 55 of 57 were found, and missed by 0.13 eV on average (10% of the gap), and by up to 0.67. DD-r²SCAN's missed by 0.13, HISS's by 0.18 and r²SCAN's by 0.28. Differences within a host missed by 0.14 eV, which is 90% of their mean size, though those over 0.2 eV had the right sign in 93% of pairs. The only three in oxides (Ga₂O₃ and ZnO) were all about 0.4 eV too shallow (34 to 71% of their depth). HSE06's gaps of GaN and AlN are 8% too narrow, and the other hybrids' 5 to 16% too wide. Oxides' gaps may be further off.", "relaxation_energies": "Missed. 20 were too large by 0.17 eV on average (53% of the measured mean), as an offset and not a factor, and the other hybrids' were larger still. In GaN about 0.07 eV of that comes from how the measured ones are defined. Changes within a host were good to 28%, and those over 0.1 eV had the right sign in 96% of pairs. Ten phonon energies were 37% too low, largely as they leave out the ions beyond the cell.", "light": "Missed. All 16 energies were too low, by 0.45 eV on average (17%; DD-r²SCAN's missed by 12% and HISS's by 11%) and by up to 1.3 in ZnO, though changes over 0.2 eV within a host all had the right sign. Ten widths in GaN were within 11% on average, but their order was unreliable.", "cross_sections": "Missed badly. 30 of 44 got a value. The 16 that release under three times their relaxation energy were off by a median factor of 10, and by up to 10⁵. The other 14 were off by a median factor of about 6,000, and by up to 10¹⁰ or more, nearly all too low, as were all 7 at attractive centres.", "barriers": "Missed. The cross-sections' own had a value for only 11, which missed by 0.02 eV on average, or as much as their size. Of the 16 classical barriers on the curves, 8 were under 0.1 eV, and the rest were 0.12 to 2.3 eV. So a high barrier or a small cross-section here doesn't show that the real capture is slow."}, "known_error": "A random sample, of 69 levels of 25 defects, was repeated in HSE06 in a cell about twice as large, at one k-point. In gaps over 2 eV the levels moved by 0.3% of the gap on average, the relaxation energies by 1.5% of their mean and the barriers by 5% of theirs. In narrower gaps those were 1.3%, 7% and 27%, the last mostly in a few cases. Cross-sections typically moved under twofold, but at worst by over 10⁵ (in Ge). By the later, fuller set of those repeats, about one in nine distances between the minima, and one in seven Huang–Rhys factors, moved by 10% or more. Searching 26 crossings in all coordinates changed their barriers by about 20% of their mean, and lowered 5 by over 0.1 eV. In a small cell, VASP's HSE06 repeated 172 sums of the two relaxation energies to 0.3% of their mean in the wider gaps, and to 0.5% in the narrower. In one more it ended in another electronic state, and was 55% higher. A barrier that rests on an extended curve is rough. Searching 47 defects again, with three times the random moves, found a state that was over 0.1 eV lower at 5 of their 154 stable charges (3%), all in oxides.", "definitions": "Q is the mass-weighted distance along the straight line from the higher charge's minimum (x = 0) to the lower's (x = 1). A charge's relaxation energy is its energy at the other's structure above its own minimum. Its phonon energy is from the cell's curvature along Q about that minimum, and its Huang–Rhys factor counts the phonons in its relaxation. A barrier on the curves is the least classical energy at which the two states meet, with the carrier at its band's edge. Tunnelling or a crossing off the line can make a real activation energy far lower, and a repulsive centre's field adds to it. Marcus's is (released − λ)²/4λ, for the mean relaxation energy λ, where the two are within twofold. A capture is inverted if it releases more than the final charge's relaxation energy. Light's energies are vertical ones, between the level and that band's edge. They're given where they lie in the gap and both charges keep the carrier on the defect, and don't show that it glows. A width is at half height, for a Gaussian. It takes one vibration along the line for all those in the cell, and so is narrower than they would give wherever soft and stiff ones both take part. A cross-section is for direct capture by many phonons alone, into one final structure, and is the coefficient over √(3kT/m), with the density-of-states mass. It leaves out capture through excited or hydrogen-like states, other vibrations, Auger capture and light, so a real one can be far larger. The carrier is taken to be in its band, though many oxides trap holes by themselves. A host's atom between the sites, with an empty site beside it, has sometimes just swung aside by about 1 Å, with its bonds whole. A small v is a vacancy.", "notes_with_values_in_HSE06_unless_they_name_another_method": ["Some of these results are doubtful; see the notes after them."], "band_gap_eV": {"HSE06": 2.54, "DD-r²SCAN": 3.35, "HISS": 3.46, "r²SCAN": 1.26}, "level_above_valence_band_eV": {"HSE06": 2.2, "DD-r²SCAN": 2.7, "HISS": 2.82, "r²SCAN": 1.3}, "distance_between_the_minima_u½Å": {"HSE06": 2.82, "DD-r²SCAN": 2.85, "HISS": 2.93, "r²SCAN": 2.64}, "longest_move_of_an_atom_Å": {"HSE06": 0.14, "DD-r²SCAN": 0.14, "HISS": 0.15, "r²SCAN": 0.13}, "part_of_each_relaxation_energy_from_ions_beyond_the_cell_eV": 0.21, "states": [{"charge": 0, "net_spin_μB": 2, "structure_in_HSE06": "One C lies on a 4-fold site of O, with 4 Zn at 2.01 to 2.04 Å.", "relaxation_energy_eV": {"HSE06": 0.73, "DD-r²SCAN": 0.78, "HISS": 0.84, "r²SCAN": 0.57}, "phonon_energy_meV": {"HSE06": 23, "DD-r²SCAN": 24, "HISS": 25, "r²SCAN": 21}, "Huang_Rhys_factor": {"HSE06": 25.0, "DD-r²SCAN": 26.0, "HISS": 29.0, "r²SCAN": 20.0}}, {"charge": -1, "net_spin_μB": 1, "structure_in_HSE06": "One C lies on a 4-fold site of O, with 4 Zn at 1.95 to 1.97 Å.", "relaxation_energy_eV": {"HSE06": 0.72, "DD-r²SCAN": 0.77, "HISS": 0.85, "r²SCAN": 0.56}, "phonon_energy_meV": {"HSE06": 24, "DD-r²SCAN": 25, "HISS": 26, "r²SCAN": 21}, "Huang_Rhys_factor": {"HSE06": 24.0, "DD-r²SCAN": 26.0, "HISS": 28.0, "r²SCAN": 19.0}}], "electron_capture": {"reaction": "C_O(0) + e⁻ → C_O(-1)", "centre": "neutral", "energy_released_eV": {"HSE06": 0.35, "DD-r²SCAN": 0.65, "HISS": 0.64, "r²SCAN": -0.04}, "barrier_on_the_curves_eV": {"HSE06": 0.05, "DD-r²SCAN": 0.0, "HISS": 0.01}, "Marcus's_barrier_eV": {"HSE06": 0.05, "DD-r²SCAN": 0.0, "HISS": 0.01, "r²SCAN": 0.16}, "absorbed_light_that_frees_the_carrier_eV": {"HSE06": 1.07, "DD-r²SCAN": 1.43, "HISS": 1.48, "r²SCAN": 0.53}, "doubts_on_the_cross_section": "The coupling is that of one of several orbitals of nearly the same energy, so the carrier's own may differ.", "direct_multiphonon_cross_section_at_300_K_cm²": {"HSE06": 7.9e-18, "DD-r²SCAN": 5.2e-17, "HISS": 3.4e-17, "r²SCAN": 4.5e-20}, "its_range_among_the_hybrids_in_decades": 0.8, "in_HSE06": {"coupling_eV_per_u½Å": 0.0026, "coupling_taken_at": "C_O(-1)", "Sommerfeld_factor_at_300_K": 1.0, "coefficient_at_300_K_cm³_per_s": 1.9e-10, "cross_section_cm²": {"150 K": 6.1e-18, "450 K": 8.5e-18}, "its_activation_energy_near_300_K_eV": 0.01}}, "hole_capture": {"reaction": "C_O(-1) + h⁺ → C_O(0)", "centre": "attractive", "energy_released_eV": {"HSE06": 2.2, "DD-r²SCAN": 2.7, "HISS": 2.82, "r²SCAN": 1.3}, "barrier_rests_on_an_extended_curve_in": "HSE06, DD-r²SCAN, HISS and r²SCAN", "Marcus's_barrier_eV": {"HSE06": 0.75, "DD-r²SCAN": 1.2, "HISS": 1.15, "r²SCAN": 0.24}, "emitted_light_eV": {"HSE06": 1.47, "DD-r²SCAN": 1.92, "HISS": 1.98, "r²SCAN": 0.73}, "its_width_at_0_K_eV": {"HSE06": 0.38, "DD-r²SCAN": 0.39}, "doubts_on_the_cross_section": "In HSE06 the capture releases over three times its relaxation energy, where one vibration gives far too little, and other routes usually take over. The coupling is that of one of several orbitals of nearly the same energy, so the carrier's own may differ. An attractive centre often captures much faster through its hydrogen-like states.", "direct_multiphonon_cross_section_at_300_K_cm²": {"HSE06": 8e-22, "DD-r²SCAN": "under 1e-24", "HISS": "under 1e-24", "r²SCAN": 1.6e-16}, "in_HSE06": {"coupling_eV_per_u½Å": 0.0093, "coupling_taken_at": "C_O(0)", "Sommerfeld_factor_at_300_K": 15.0, "coefficient_at_300_K_cm³_per_s": 7.1e-15, "cross_section_cm²": {"150 K": 3.4e-23, "450 K": 1.5e-20}, "its_activation_energy_near_300_K_eV": 0.17}}, "agreement_between_methods": {"the_level_lies": {"in the gap's upper half": "HSE06, DD-r²SCAN and HISS", "outside the gap": "r²SCAN"}, "the_lower_barrier_on_the_curves_is": {"the electron's": "HSE06, DD-r²SCAN, HISS and r²SCAN"}, "the_electron's_capture_is": {"not inverted": "HSE06, DD-r²SCAN, HISS and r²SCAN"}, "the_hole's_capture_is": {"inverted": "HSE06, DD-r²SCAN, HISS and r²SCAN"}, "range_of_λ_among_the_hybrids_as_percent_of_its_mean": 16}, "atoms_in_HSE06": {"orbital_that_takes_the_carrier": "By Löwdin's projections at x = 0.5 and one k-point, which can make like atoms differ, it has 61% on C1 (mostly p), and 3% on the half of the atoms that is furthest from the defect.", "bonds_and_near_distances_that_change_most_Å_from_0_to_-1": ["Zn3–C1 2.040 → 1.955", "Zn3–O1 1.964 → 2.041", "Zn2–O3 1.959 → 2.031", "Zn4–C1 2.043 → 1.973", "O2–Zn1 1.961 → 2.030", "Zn2–C1 2.015 → 1.951"], "columns": "atom | place at x = 0, in Å from the defect's middle | move to x = 1, in Å | moments at x = 0 and 1, in μB | Bader charges likewise", "nearest_atoms": ["C1 | 0.00 0.00 0.00 | -0.01 0.00 0.02 | 1.06 0.51 | -1.02 -1.28", "Zn1 | 1.58 -1.04 0.69 | -0.01 0.12 0.04 | 0.13 0.07 | 1.21 1.15", "Zn2 | -0.03 1.95 0.53 | 0.11 -0.07 0.03 | 0.14 0.08 | 1.21 1.15", "Zn3 | -1.62 -1.03 0.69 | 0.04 0.01 -0.13 | 0.15 0.08 | 1.22 1.15", "Zn4 | -0.03 0.10 -2.04 | -0.09 -0.05 0.09 | 0.14 0.09 | 1.22 1.16", "O1 | -1.65 -0.95 2.65 | -0.01 -0.01 -0.05 | 0.02 0.02 | -1.30 -1.31", "O2 | 1.63 -2.87 -0.01 | 0.00 0.05 0.03 | 0.01 0.01 | -1.30 -1.31", "O3 | -1.66 2.87 -0.03 | 0.05 -0.02 0.04 | 0.01 0.01 | -1.30 -1.31"]}, "curves_in_HSE06": {"columns": "x | Q in u½Å | the cell's energy in eV above its own minimum, of C_O(0) | of C_O(-1). Brackets mark a point that the curve leaves out, as one charge's electrons are changing their state there or before it, and a dash one that wasn't obtained.", "points": ["-2.25 | -6.34 | 2.596 | –", "-1.65 | -4.65 | 1.398 | –", "-1.08 | -3.04 | 0.599 | –", "-0.52 | -1.47 | 0.140 | (1.003)", "0.00 | 0.00 | 0.000 | 0.507", "0.25 | 0.71 | 0.033 | 0.290", "0.50 | 1.41 | 0.130 | 0.131", "0.75 | 2.12 | 0.292 | 0.033", "1.00 | 2.82 | 0.519 | 0.000", "1.52 | 4.28 | (0.955) | 0.144", "2.05 | 5.79 | – | 0.604", "2.59 | 7.32 | – | 1.404", "3.16 | 8.92 | – | 2.605"]}, "host_crystal": {"primitive_cell_Å": ["3.2354 0.0000 0.0000", "-1.6177 2.8020 0.0000", "0.0000 0.0000 5.2115"], "supercell_matrix": [[2, 4, -1], [1, -3, -1], [-4, -3, -1]], "nearest_image_Å": 12.4, "means_over_directions_in_r²SCAN": {"optical_permittivity": 4.36, "static_permittivity": 9.08, "mean_longitudinal_optical_phonon_meV": 70}, "masses_of_one_band_and_valley_in_HSE06": {"electron": {"density_of_states": 0.25, "harmonic_mean": 0.25}, "hole": {"density_of_states": 1.7, "harmonic_mean": 0.7}}}, "notes_on_the_results": {"notes_with_values_in_HSE06_unless_they_name_another_method": ["In HISS and r²SCAN the carrier changes its orbital on the defect between the minima. The curves keep to one orbital, so barriers beyond that change are less sure.", "In r²SCAN the level lies outside the gap, so one of the two charges would give up its carrier to a band."]}, "run_times": ["HSE06 relaxation and search for lower electronic states in our DFT code, 3 runs (140 atoms): 22 to 33 s each on one H100.", "HSE06 in our DFT code: both charges' relaxations, the points of both curves, and the searches for lower electronic states (140 atoms): 241 s on one H100.", "HSE06 relaxation of the perfect supercell, and band edges in the primitive cell, in our DFT code (140 atoms): 13 s on one H200.", "HSE06 electron–phonon couplings with the band edges in our DFT code (140 atoms): 144 s on one H100.", "DD-r²SCAN in our DFT code: both charges' relaxations, the points of both curves, and the searches for lower electronic states (140 atoms): 304 s on one H100.", "DD-r²SCAN relaxation of the perfect supercell, and band edges in the primitive cell, in our DFT code (140 atoms): 17 s on one H200.", "HISS in our DFT code: both charges' relaxations, the points of both curves, and the searches for lower electronic states (140 atoms): 357 s on one H100.", "HISS relaxation of the perfect supercell, and band edges in the primitive cell, in our DFT code (140 atoms): 26 s on one H200.", "r²SCAN in our DFT code: both charges' relaxations, the points of both curves, and the searches for lower electronic states (140 atoms): 1,290 s on 32 vCPUs (AMD EPYC 9755).", "r²SCAN relaxation of the perfect supercell, and band edges in the primitive cell, in our DFT code (140 atoms): 12 s on 32 vCPUs (AMD EPYC)."]}